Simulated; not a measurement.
{"step": "SiH2OCH3* → SiHOCH3* + H*", "face": "HfSi(210)", "about": "Part of a network of reactions for the thermal atomic layer deposition of HfSi on itself. The slab was cut from the crystal at rev-vdW-DF2's lattice (a = 6.878, b = 3.778, c = 5.234 Å), and is 6.0 Å thick, with its lowest 42% of atoms held and Si outermost. In rev-vdW-DF2 it had the lowest surface energy of 39 endings of 9 low-index faces that aren't polar, each in its smallest cell, at chemical potentials midway between those of the film's equilibria with its two neighbouring solids. In rev-vdW-DF2's tests of this slab with Cl, CO and an adatom, a finer k-mesh than the energies' moved an energy of adsorption by up to 0.004 eV (0.2%), a wider cell (where the site was the same) by 0.009 eV (0.5%), and more held layers by 0.07 eV (4.1%), where the percentages are of those energies' mean size.", "method": "Plane-wave PAW DFT in our DFT code. rev-vdW-DF2 made the structures and vibrations, from starts that learned potentials proposed, and r²SCAN+rVV10, optB88-vdW and RPBE are single points on those structures. optB88-vdW is close kin to rev-vdW-DF2, so their agreement shows little, and RPBE has no dispersion, so it binds large fragments too weakly. A star marks what is adsorbed. Each fragment is alone in its cell on a clean face, where a film that grows is crowded and rough. Energies are electronic, with no zero-point energy unless they say so. The slab is Hf24Si24, with its lowest 20 atoms held, in a cell of 1.07 nm² by 22.5 Å, with a dipole correction. Its k-mesh is 2×2 shifted for structures and 3×3 for energies, which are extrapolated from a Gaussian smearing of 0.2 eV. Each energy had a search for lower electronic states. rev-vdW-DF2's also tested for a magnet, and the other methods have spin only where it found one. Wavenumbers are with the slab held still, so by the reduced mass the stretch of a bond to one of its atoms is too low, by up to about half where that atom is much the lighter. Reactants and products are each at their lowest found, and apart, from runs that aren't among those timed here. Atoms count as bonded within 1.22 times the sum of their covalent radii plus 0.1 Å, and hollows of different stacking aren't told apart.", "search": "The learned potential PET-MAD began 18 scans and 40 guesses with the bonds half made, and refined the lowest, which it also tried at 24 other places. Another learned potential climbed from 32 copies of the lowest tops. DFT tried 4 of the lowest paths, and a lower one may exist. Moves between sites and conformers are taken to be faster than the step. One calculator jumped between all these structures, which is the likely cause of any warning on its trajectory's energy.", "known_errors": ["Against 15 barriers of small molecules on Ru, Rh, Ir and NiAl, derived from measurements (three are those of functionals that match molecular beams, one of them RPBE), the mean absolute error was 0.41 eV (46% of the mean size) in rev-vdW-DF2, 0.50 (55%) in r²SCAN+rVV10, 0.35 (39%) in optB88-vdW and 0.16 (18%) in RPBE. On average rev-vdW-DF2 put the 7 from the gas 0.56 eV (77%) too low, the 5 splittings on the surface 0.29 eV (31%) too low and the 3 recombinations 0.28 eV (22%) too high. In rev-vdW-DF2, 29 differences between them of over 0.2 eV (0.87 on average) were 58% off, and 86% had the right sign. So rev-vdW-DF2 missed our pass mark (0.2 eV and 25%, with differences under 50% off and 85% right in sign). RPBE met it. Trends between faces are barely tested. No measured case had a halogen, a precursor or a large ligand, or was on Mo or a silicide.", "A random 162 steps were searched again on PET-MAD alone, about three times as hard and from another seed. In rev-vdW-DF2 its top was over 0.1 eV lower (about 14% of a typical barrier) in 24, and that much higher in 11. Only 10 of the lower ones were converged saddles that lead to the products, and those were at most 0.5 eV lower.", "As a test of the program alone, VASP made r²SCAN+rVV10 single points on the same structures for 1099 steps of smaller fragments without spin. Its barriers differed from our DFT code's by a mean 0.004 eV (0.6% of their mean size), and by at most 0.03."], "outcome": "The top is a saddle that was converged on DFT's forces, with a negative curvature along its mode. DFT relaxations from its two sides gave the structures before and after it. Those could stop at 0.05 eV/Å, so either may be a shelf and no true minimum.", "top_above_the_reactants_eV": {"rev-vdW-DF2": 0.28, "r²SCAN+rVV10": 0.34, "optB88-vdW": 0.31, "RPBE": 0.3, "range": "0.06 eV, 20% of their mean size (0.06 eV without RPBE)"}, "reaction_energy_eV": {"rev-vdW-DF2": 0.1, "r²SCAN+rVV10": 0.17, "optB88-vdW": 0.11, "RPBE": 0.14, "range": "0.07 eV, 54% of their mean size (0.07 eV without RPBE)", "signs": "agree"}, "rates": {"about": "By transition-state theory, at kT/h over the highest in free energy of the top and the two sides, with no tunnelling, diffusion or count of equivalent paths. Where two fragments meet, a constant is per site, and is to be multiplied by both coverages. The adsorbate's atoms vibrate harmonically on a rigid slab, with imaginary modes and those under 50 cm⁻¹ raised to that, which understates the entropy of what is loosely bound.", "°C": [200, 300, 400], "forward": {"rev-vdW-DF2_zero_point_change_to_the_top_eV": -0.1, "rev-vdW-DF2_prefactor_over_the_top_at_300_°C_per_s": "1.1e+13", "log10_rate_constant_per_s": {"rev-vdW-DF2": [11.1, 11.5, 11.8], "r²SCAN+rVV10": [10.4, 10.9, 11.3], "optB88-vdW": [10.8, 11.2, 11.6], "RPBE": [10.8, 11.3, 11.6], "range": [0.7, 0.6, 0.5], "range_without_RPBE": [0.7, 0.6, 0.5]}}, "backward": {"rev-vdW-DF2_zero_point_change_to_the_top_eV": -0.04, "rev-vdW-DF2_prefactor_over_the_top_at_300_°C_per_s": "7.1e+12", "log10_rate_constant_per_s": {"rev-vdW-DF2": [11.3, 11.6, 11.8], "r²SCAN+rVV10": [11.4, 11.7, 11.9], "optB88-vdW": [11.1, 11.4, 11.7], "RPBE": [11.4, 11.7, 11.9], "range": [0.3, 0.3, 0.2], "range_without_RPBE": [0.3, 0.3, 0.2]}}}, "in_rev-vdW-DF2": {"apart": {"SiH2OCH3*": "O to 1 Hf; Si to 2 Hf and 1 Si; H to 1 Hf", "SiHOCH3*": "O to 1 Hf; Si to 2 Hf and 1 Si", "H*": "H to 2 Hf"}, "along_the_path": {"before": {"eV_against_the_top_on_the_structures_mesh": -0.28, "parting_Si6–H7_Å": 1.58, "bonded": "O to 1 Hf; Si to 2 Hf and 1 Si; H to 1 Hf"}, "top": {"eV_against_the_top_on_the_structures_mesh": 0.0, "parting_Si6–H7_Å": 2.08, "bonded": "O to 1 Hf; Si to 2 Hf and 1 Si; H to 1 Hf"}, "after": {"eV_against_the_top_on_the_structures_mesh": -0.21, "parting_Si6–H7_Å": 2.82, "bonded": "O to 1 Hf; Si to 2 Hf and 1 Si; H to 2 Hf"}}, "at_the_top": {"bonds_to_the_slab_Å": {"O5–Hf(s)": [2.22], "Si6–Si(s)": [2.4], "Si6–Hf(s)": [2.59, 3.0], "H7–Hf(s)": [1.97]}, "own_bonds_Å": {"C1–H2": 1.1, "C1–H3": 1.1, "C1–H4": 1.1, "C1–O5": 1.44, "O5–Si6": 1.77, "Si6–H8": 1.5}, "bader_charge_e": -0.67, "bader_charges_e": {"C1": 0.45, "H2": 0.03, "H3": 0.03, "H4": 0.04, "O5": -1.35, "Si6": 1.18, "H7": -0.4, "H8": -0.63}, "work_function_eV": {"clean": 4.4, "with_it": 3.88}, "d_band_centre_of_the_bonded_atoms_when_clean_eV": 1.42, "largest_move_of_a_slab_atom_Å": 0.17, "wavenumbers_cm-1": "753i 82 112 132 164 196 255 277 361 497 545 548 766 987 1132 1154 1334 1415 1430 1441 2078 2924 2999 3034", "structure_Å": "C1 0.00 0.00 2.74; H2 0.43 0.27 3.71; H3 -0.75 0.74 2.42; H4 -0.47 -0.99 2.79; O5 1.06 -0.06 1.76; Si6 2.13 1.32 1.46; H7 0.67 2.66 0.83; H8 2.60 1.63 2.86; Hf(s) 1.10 -0.87 -0.30; Hf(s) 1.72 2.46 -0.83; Si(s) 3.66 0.16 0.01"}}, "run_times": ["a search for a fragment's poses with the learned potential PET-MAD (56 atoms): 311 s on 16 vCPUs (AMD EPYC).", "a search for a step's saddles with the learned potential PET-MAD (56 atoms): 588 s on 16 vCPUs (AMD EPYC).", "rev-vdW-DF2 search for a saddle and its ends in our DFT code, with the learned potential PET-MAD choosing the steps, 2 runs (56 atoms): 398 to 1,007 s each on 16 vCPUs (Intel Xeon).", "rev-vdW-DF2 relaxation of a slab in our DFT code (48 atoms): 69 s on 16 vCPUs (Intel Xeon).", "rev-vdW-DF2 single point on a slab in our DFT code, with a search for lower electronic states, 3 runs (48 to 56 atoms): 25 to 445 s each on 16 vCPUs (Intel Xeon).", "r²SCAN+rVV10 single point on a slab in our DFT code, with a search for lower electronic states, 2 runs (48 to 56 atoms): 90 to 379 s each on 16 vCPUs (AMD EPYC, Intel Xeon).", "optB88-vdW single point on a slab in our DFT code, with a search for lower electronic states, 2 runs (48 to 56 atoms): 50 to 54 s each on 16 vCPUs (AMD EPYC, Intel Xeon).", "RPBE single point on a slab in our DFT code, with a search for lower electronic states, 2 runs (48 to 56 atoms): 24 to 63 s each on 16 vCPUs (AMD EPYC, Intel Xeon).", "searches for saddles and their ends with a learned potential, and not DFT (56 atoms): 32 s on one shared H100.", "rev-vdW-DF2 force constants of an adsorbate by finite differences in our DFT code, 2 runs (56 atoms): 264 to 459 s each on 16 vCPUs (AMD EPYC, Intel Xeon)."]}